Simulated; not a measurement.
{"formula": "Zr3Zn3C", "space_group": "Fd-3m", "property": "Bader charges", "method": {"name": "r²SCAN, with Bader's analysis of the density", "program": "our DFT code", "known_error": "In our tests on over 100 crystals, our DFT code's and VASP's mean charges of an element differed by 0.01 e in the median, and by about 0.3 e at most, in perchlorates, where our DFT code's match a calculation with all the electrons."}, "notes": ["A Bader charge is not an oxidation state: in a salt it's usually smaller, and in an alloy it also counts how the atoms share the space.", "Our own script averages the atoms' charges, and gives any maximum of the density on a bond between two like atoms of a non-metal or metalloid to those atoms.", "Electrons between the atoms, as in an electride, count as an atom's unless the density has a maximum there."], "values": {"mean_charges_e": {"Zr": 1.47, "Zn": -0.7, "C": -2.29}, "mean_basin_volumes_Å3": {"Zr": 15.1, "Zn": 17.7, "C": 14.8}}, "structure": {"origin_choice": 2, "cell": {"a": 12.182}, "sites": [["Zr", "48f", 0.4342, 0.125, 0.125], ["Zn", "16c", 0, 0, 0], ["Zn", "32e", 0.2047, 0.2047, 0.2047], ["C", "16d", 0.5, 0.5, 0.5]], "relaxed_in": "r²SCAN", "starting_structure": "a calculated one from the Materials Project"}, "ground_state": {"method": "r²SCAN", "program": "our DFT code", "energy_above_hull_meV_per_atom": 0, "magnetic_order": "none"}, "run_times": {"this_property": ["Our DFT code, r²SCAN single point with Bader charges (28 atoms, 6×6×6 k-mesh): 17 s on 16 vCPUs (AMD EPYC)."]}}